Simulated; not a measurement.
{"formula": "SrSeO4", "space_group": "P2_1/c", "property": "point defect", "of": {"defect": "F on O's site", "site": ["O", "4e", 0.3287, 0.6099, 0.0194]}, "method": {"name": "HSE06 supercell at one k-point, with the atoms held where r²SCAN left them after a search in PBEsol, and corrected for its size", "program": "VASP 6.6.1, with our DFT code for the band gap and the permittivities, and pydefect 0.10.1 for the correction", "known_error": "Twenty donors' levels were 0.13 eV from measured ones on average, but the eight deeper than 0.1 eV were 0.3 off and the worst 1.2; it binds localised holes less deeply than our study in r²SCAN, by up to 2 eV in the widest gaps."}, "notes": ["Only the nearest neighbours are listed, so longer bonds may be left out.", "The remaining notes are on the crystal's structure and ground state.", "The gap in r²SCAN is typically 20 to 30% too narrow, by our tests."], "caution": "Some of these results are doubtful; see the notes after them.", "structure": {"cell": {"a": 6.871, "b": 7.355, "c": 8.665, "beta": 127.03}, "sites": [["Sr", "4e", 0.1787, 0.1567, 0.2795], ["Se", "4e", 0.3085, 0.665, 0.1935], ["O", "4e", 0.1165, 0.6621, 0.6148], ["O", "4e", 0.1913, 0.5047, 0.2469], ["O", "4e", 0.3287, 0.6099, 0.0194], ["O", "4e", 0.4108, 0.2152, 0.1241]], "relaxed_in": "r²SCAN", "starting_structure": "a measured one from the Crystallography Open Database"}, "values": {"host_band_gap_eV": 5.96, "stable_charges": [1, -1], "further_charges_may_be_stable": true, "transition_levels": [{"charges": "+1/-1", "above_valence_band_eV": 2.92, "below_conduction_band_eV": 3.04}]}, "ground_state": {"method": "r²SCAN", "program": "our DFT code", "energy_above_hull_meV_per_atom": 0, "magnetic_order": "none"}, "notes_on_the_results": {"notes": ["Charges from +1 to −1 were calculated, in a supercell of 72 atoms whose images lie 10.1 Å apart. There, at one mean-value k-point, away from Γ, VASP relaxed twelve defect structures with PBEsol, and then, with r²SCAN, the best at each charge that the defect held. A relaxation stops, often at its first step in the second functional, once it is predicted to gain under 4 meV more in the first or 8 meV in the second, and that gain is counted. One that runs out of steps may have up to 50 meV left. The size correction (after Kumagai and Oba) uses a static permittivity of 7.4 to 9.6 by axis. Of three sites it is on the one that is lowest at a charge of +1, by 0.03 and 0.18 eV in PBEsol. Its other charges were started only there, and on another site its levels may differ. Of the four sites that O has, only three were calculated.", "VASP then ran HSE06 on four of the defect's structures and on the perfect cell, with the atoms held. Those are the states that were stable in r²SCAN or might become so, and the hybrid hasn't tested any other charge. The valence-band top is the perfect cell's highest level, moved by r²SCAN's step from its k-point to the true top, and the gap of 6.0 eV is HSE06's by our DFT code.", "As the Fermi level rises through the gap, the defect's charge goes from +1 to −1. (+1/−1) lies 2.92 eV above the valence-band top and 3.04 eV below the conduction-band bottom. It takes more than one electron at once, but there the charge 0 lies 0.05 eV higher, so near that a negative U isn't shown.", "Counting from the valence-band top, the study from r²SCAN's energies, in the same gap, has (+1/0) unsettled at 2.31 eV; (0/−1) at 3.36 eV. That study's energy at a charge of 0 isn't plain r²SCAN's, whose self-interaction tends to spread a carrier. The trapped hole's energy is taken from its orbital, as calculated in the same structure without that carrier.", "At a charge of +1, it has 1 Se at 1.80 Å, where O had 1 Se at 1.65 Å. At a charge of −1, it has 2 Se at 2.47 to 2.59 Å, 3 Sr at 2.48 to 3.03 Å and 5 O at 2.54 to 2.93 Å, where O had 1 Se at 1.65 Å, 1 Sr at 2.58 Å and 2 O at 2.59 to 3.04 Å, and lies 0.7 Å off the site, and one O atom has moved 0.8 Å away from the defect's site.", "With self-interaction taken out, the study in r²SCAN traps a hole 3.36 eV from the valence-band top, at a charge of 0. Methods can differ by half an eV or more on such a carrier, even on one structure.", "HSE06 often makes so wide a gap too narrow, by a few tenths of an eV or, in the widest, by over 2 eV, so levels may lie further from one edge or both than is given, and one just inside the true gap may be missed."]}, "run_times": {"this_property": ["Our DFT code, r²SCAN single point (24 atoms, 36 k-points): 11 s on 4 vCPUs (AMD EPYC).", "Our DFT code, HSE06 single point with band energies (24 atoms, 20 k-points, bands at 1 k-point): 1.7 min on 16 vCPUs (Intel Xeon).", "Our DFT code, r²SCAN single point with band energies (24 atoms, 60 k-points, bands at 4 k-points): 24 s on 4 vCPUs (Intel Xeon Platinum 8488C).", "Our DFT code, r²SCAN DFPT Γ-point phonons, permittivity and Born charges with their ground state (24 atoms, 36 k-points, further k-points of its own for the field's response): 53 s on 16 vCPUs (AMD EPYC).", "pydefect, finite-size charge corrections, 18 runs: 2 to 5 s each on 4 vCPUs, summing to 65 s.", "Its runs, timed or not, include those on the perfect crystal, and the semilocal search for the defect's structures."]}}